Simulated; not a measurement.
{"material": "amorphous Si₅₀Ge₂₂Ti₂₂Ba₆ oxide", "family": "optical oxide films and glasses", "design": {"base": "Si", "second": "Ge", "second_percent": 22, "third": "Ba", "third_percent": 6, "fourth": "Ti", "fourth_percent": 22}, "nominal_atomic_percent": {"Ba": 2.04, "Ge": 7.48, "O": 65.99, "Si": 17.01, "Ti": 7.48}, "method": "One cell of this glass, which learned potentials quenched from the melt and DFT then relaxed. One cell's values scatter about the glass's. Springs kept the hot anions from pairing. So fast a quench leaves more disorder than a real glass has, and the composition may really crystallise or unmix. VASP then calculated the cells in r²SCAN+rVV10 at one k-point, without spin. A learned potential proposes how the ions follow a strain or a field, and directions in which it slides are pinned. That can leave one cell's modulus a fifth too high. The moduli are Voigt's averages, an upper bound. Neighbours are counted within 1.32 times the cation's usual distance to its three nearest anions, and their means are over the cations. The mean bond length averages each kind of bond's median. The formation energy is from the elements' crystals and molecules, with no correction. The electrons' responses are plain r²SCAN's. The spectrum is of independent electrons on a finer mesh, with the empty bands raised by HSE06's shift. Tauc's line is fitted where α is 30,000 to 200,000 per cm, and no gap is given where it ends well below the cells' lowest transitions. The index is at 633 nm, from ε∞ in a finite field, with that spectrum's dispersion.", "check_against_measurements": {"summary": "Against measurements on dense films and bulk glasses of oxides and oxynitrides, this method's mean error, and its root-mean-square error in a change, were: density 1% low and 5% (45 cases); Young's modulus 18% low and 21% (29 cases); index 1% high and 3% (34 cases); dielectric constant κ 3% low and 37% (76 cases); Tauc gap 13% low and 23% (31 cases, and 1 with no value). Over amorphous materials of all sorts, they were 1% high and 2% for 50 bond lengths, and 1% high and 13% for 53 coordination numbers. No formation energy or thermal conductivity was compared.", "properties": {"density": {"bar": "met", "least_change_taken_as_resolved": "12%"}, "Young's modulus": {"bar": "missed, with an error in a change of 21% (23% among films), against a bar of 11% and 64% for predicting no change", "least_change_taken_as_resolved": "26%"}, "refractive index": {"bar": "missed, with an error in a change of 4.1% among films, against a bar of 3.5% and 19% for predicting no change", "least_change_taken_as_resolved": "7%"}, "dielectric constant κ": {"bar": "missed, with an error in a change of 37% (45% among films), against a bar of 15% and 90% for predicting no change", "least_change_taken_as_resolved": "57%"}, "Tauc gap": {"bar": "missed, with an error in a change of 23%, against a bar of 9% and 39% for predicting no change", "least_change_taken_as_resolved": "26%"}, "mean bond length": {"bar": "missed, with an error in a change of 2.7% among films, against a bar of 2% and 22% for predicting no change", "least_change_taken_as_resolved": "4%"}, "mean coordination number": {"bar": "missed, with an error in a change of 13% (15% among films), against a bar of 10% and 69% for predicting no change", "least_change_taken_as_resolved": "17%"}}}, "atoms_in_the_cell": {"Ba": 2, "Ge": 8, "O": 66, "Si": 17, "Ti": 7}, "density_g_per_cm3": 3.041, "youngs_modulus_gpa": 55.661, "mean_coordination": 4.353, "mean_bond_length_angstrom": 1.82, "formation_energy_ev_per_atom": -2.775, "bulk_modulus_gpa": 39.121, "shear_modulus_gpa": 22.037, "failures": [], "structure_from_the_learned_potential": {"cubic_cell_side_angstrom": 11.391, "positions_angstrom": {"Ba": [[10.016, 5.497, 5.905], [6.394, 11.171, 7.278]], "Ge": [[4.639, 3.217, 7.782], [1.511, 0.141, 5.715], [10.168, 11.147, 7.638], [10.657, 4.134, 2.226], [9.66, 10.372, 4.763], [8.607, 0.711, 10.338], [8.958, 5.227, 9.493], [11.143, 8.65, 2.697]], "O": [[4.005, 7.813, 10.759], [2.433, 8.463, 6.195], [3.059, 1.248, 10.48], [8.21, 10.46, 3.752], [4.966, 8.626, 4.041], [0.906, 10.914, 10.55], [10.284, 2.772, 5.662], [9.658, 8.111, 1.951], [8.141, 5.439, 7.948], [8.29, 1.968, 4.127], [5.169, 2.45, 0.05], [5.54, 5.953, 3.863], [2.943, 10.993, 6.612], [3.016, 10.044, 2.028], [3.004, 3.671, 8.179], [10.567, 8.891, 4.369], [4.393, 9.199, 7.877], [5.416, 0.008, 10.617], [1.355, 1.854, 6.035], [1.909, 11.274, 4.052], [7.334, 6.471, 1.593], [8.995, 10.537, 6.397], [4.271, 7.406, 2.045], [0.891, 4.747, 2.25], [10.129, 6.515, 9.397], [6.437, 9.278, 9.799], [0.076, 6.127, 0.231], [10.138, 1.342, 10.907], [2.61, 6.022, 0.745], [10.707, 2.676, 3.11], [9.932, 3.781, 0.7], [7.939, 6.918, 4.426], [7.483, 4.414, 5.007], [0.373, 10.149, 2.141], [8.65, 0.161, 8.699], [5.912, 9.415, 0.981], [7.58, 2.101, 10.663], [6.24, 6.242, 6.372], [1.948, 9.496, 8.6], [0.14, 10.656, 6.358], [6.974, 3.918, 1.168], [10.682, 9.895, 8.749], [5.224, 5.685, 0.256], [10.489, 0.463, 4.294], [1.106, 6.094, 6.159], [7.043, 1.396, 1.791], [5.765, 4.388, 8.432], [1.309, 5.984, 9.233], [9.807, 3.712, 9.558], [6.243, 0.918, 4.988], [4.967, 1.756, 8.759], [1.649, 0.908, 1.569], [3.33, 6.113, 7.12], [10.861, 1.39, 7.873], [7.514, 2.197, 7.018], [9.725, 5.393, 3.032], [6.011, 6.884, 8.804], [3.114, 6.688, 4.427], [0.953, 7.397, 2.434], [0.494, 8.288, 10.357], [0.714, 2.823, 10.821], [5.411, 11.122, 2.964], [0.362, 3.915, 7.408], [7.964, 10.792, 11.306], [5.045, 3.06, 6.122], [7.693, 5.525, 10.611]], "Si": [[4.463, 7.142, 3.667], [2.898, 9.53, 7.308], [6.773, 5.834, 4.901], [4.04, 6.734, 0.573], [4.646, 1.402, 10.328], [6.781, 5.375, 0.536], [6.498, 5.683, 7.861], [6.451, 10.241, 11.121], [0.185, 6.728, 10.119], [9.877, 1.961, 4.288], [1.76, 10.955, 2.481], [1.165, 6.123, 1.438], [2.515, 6.867, 5.929], [0.665, 9.679, 9.552], [10.498, 2.94, 10.819], [0.054, 2.459, 6.805], [6.702, 2.418, 0.625]], "Ti": [[8.638, 6.835, 2.72], [1.879, 5.048, 7.774], [5.051, 8.244, 9.32], [1.431, 1.132, 11.181], [7.048, 0.48, 3.435], [6.84, 2.638, 5.567], [4.753, 9.631, 2.435]]}}, "structure_relaxed_by_dft": {"cubic_cell_side_angstrom": 11.415, "positions_angstrom": {"Ba": [[10.036, 5.516, 5.918], [6.437, 11.213, 7.356]], "Ge": [[4.648, 3.237, 7.8], [1.494, 0.134, 5.703], [10.189, 11.182, 7.667], [10.671, 4.17, 2.216], [9.709, 10.412, 4.796], [8.627, 0.724, 10.384], [8.971, 5.21, 9.523], [11.161, 8.672, 2.682]], "O": [[4.037, 7.827, 10.783], [2.437, 8.471, 6.233], [3.079, 1.209, 10.484], [8.24, 10.498, 3.785], [4.986, 8.639, 4.03], [0.9, 10.939, 10.584], [10.292, 2.779, 5.665], [9.677, 8.135, 1.927], [8.154, 5.433, 7.973], [8.296, 1.97, 4.137], [5.173, 2.427, 0.072], [5.557, 5.965, 3.874], [2.913, 11.017, 6.63], [3.026, 10.059, 2.014], [3.004, 3.677, 8.19], [10.582, 8.909, 4.36], [4.402, 9.234, 7.902], [5.454, 0.002, 10.606], [1.336, 1.851, 6.014], [1.912, 11.264, 4.048], [7.349, 6.476, 1.601], [9.009, 10.578, 6.425], [4.286, 7.408, 2.042], [0.894, 4.759, 2.247], [10.13, 6.514, 9.439], [6.458, 9.288, 9.824], [0.079, 6.143, 0.232], [10.153, 1.354, 10.967], [2.618, 6.036, 0.739], [10.69, 2.705, 3.094], [9.957, 3.818, 0.678], [7.957, 6.934, 4.439], [7.505, 4.421, 5.004], [0.372, 10.173, 2.129], [8.683, 0.192, 8.735], [5.927, 9.454, 0.994], [7.588, 2.11, 10.704], [6.263, 6.25, 6.388], [1.952, 9.53, 8.632], [0.101, 10.679, 6.332], [6.974, 3.913, 1.202], [10.709, 9.92, 8.764], [5.238, 5.681, 0.261], [10.516, 0.485, 4.284], [1.122, 6.092, 6.165], [7.049, 1.376, 1.806], [5.762, 4.413, 8.464], [1.292, 5.997, 9.239], [9.829, 3.692, 9.563], [6.274, 0.905, 5.031], [4.993, 1.781, 8.788], [1.664, 0.907, 1.561], [3.341, 6.119, 7.142], [10.897, 1.398, 7.885], [7.55, 2.234, 7.033], [9.741, 5.437, 3.021], [6.047, 6.907, 8.832], [3.131, 6.711, 4.442], [0.954, 7.414, 2.436], [0.488, 8.301, 10.374], [0.725, 2.821, 10.837], [5.398, 11.162, 2.997], [0.366, 3.924, 7.401], [7.989, 10.811, 11.337], [5.071, 3.07, 6.141], [7.7, 5.495, 10.642]], "Si": [[4.476, 7.153, 3.664], [2.898, 9.555, 7.336], [6.791, 5.844, 4.91], [4.056, 6.737, 0.57], [4.665, 1.396, 10.348], [6.795, 5.367, 0.552], [6.515, 5.696, 7.884], [6.475, 10.259, 11.145], [0.173, 6.74, 10.14], [9.888, 1.978, 4.283], [1.766, 10.97, 2.468], [1.173, 6.139, 1.436], [2.529, 6.877, 5.946], [0.663, 9.7, 9.583], [10.532, 2.947, 10.838], [0.048, 2.467, 6.801], [6.71, 2.413, 0.648]], "Ti": [[8.648, 6.877, 2.725], [1.877, 5.057, 7.785], [5.068, 8.264, 9.337], [1.448, 1.132, 11.199], [7.06, 0.468, 3.463], [6.863, 2.642, 5.572], [4.764, 9.668, 2.445]]}}, "run_times": ["melt and quench on the learned potential PET-MAD-S 1.6 (with VASP's single points, to correct its pressure), 6 runs (100 atoms): 7,381 to 8,745 s each on 4 vCPUs (AMD EPYC).", "r²SCAN+rVV10 relaxation in VASP, 6 runs (100 atoms): 1,038 to 4,173 s each on 16 vCPUs (AMD EPYC, Intel Xeon).", "r²SCAN response to a field in VASP, 4 runs (100 atoms): 1,150 to 3,427 s each on 16 vCPUs (AMD EPYC, Intel Xeon).", "r²SCAN+rVV10 force constants in VASP, 4 runs (100 atoms): 980 to 1,904 s each on 16 vCPUs (AMD EPYC, Intel Xeon).", "r²SCAN+rVV10 elastic constants in VASP, 5 runs (100 atoms): 1,696 to 2,998 s each on 16 vCPUs (AMD EPYC, Intel Xeon).", "HSE06 levels in VASP, 4 runs (100 atoms): 213 to 247 s each on 16 vCPUs (AMD EPYC, Intel Xeon).", "r²SCAN optical spectrum in VASP, 4 runs (100 atoms): 583 to 1,034 s each on 16 vCPUs (AMD EPYC, Intel Xeon).", "r²SCAN response to a field in VASP (again, by damped steps, as the Born charges had missed their sum rule), 3 runs (100 atoms): 2,208 to 2,830 s each on 16 vCPUs (AMD EPYC, Intel Xeon).", "r²SCAN+rVV10 elastic constants in VASP, with no result: 2,556 s on 16 vCPUs (Intel Xeon)."]}